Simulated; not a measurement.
{"formula": "SrCa2Ag6", "space_group": "P6/mmm", "property": "orbital make-up of the electronic states", "method": {"name": "r²SCAN, with Löwdin's projections of the states", "program": "our DFT code", "known_error": "In our tests on 61 crystals, our DFT code and VASP agreed within 0.05 eV on a centre and 1 point on a share nine times in ten, but another choice of orbitals often changes a share by 10 to 60% of itself, and typically moves a centre by 0.1 eV, or by 0.3 for an early metal's d and 0.7 for a metal's p."}, "notes": ["Our DFT code projects the states on free atoms' orbitals, made orthogonal by Löwdin's method, and our own script averages over energy, so counts and shares are approximate.", "A shell's centre is the mean energy of the middle 80% of its filled states, over all its element's atoms, and its marks are the means around their 10% and 90% points. Its count includes its share of the bonds, so a formally empty shell has one too.", "Energies are from the Fermi level, and states are counted down to −12 eV. A shell may have gaps between its marks, so its centre is a mean and needn't be a level. Weight in a distant band can pull a mark far out, and the centre too.", "Densities of states are of both spins, and are converged to about 5%, except beside narrow peaks and in dips. Those at the Fermi level are averaged over about 0.1 eV, so beside a steep edge they take in its tail.", "The empty d shells of Sr and Ca are projected on for the shares, and not for the counts.", "The d shells of Sr and Ca are wide enough to take in part of the neighbours' states, so their weight at the Fermi level can be too high."], "caution": "Some of these results are doubtful; see the notes after them.", "values": {"filled_shells": {"Ag 4d": {"electrons_per_atom": 9.9, "centre_eV": -4.92, "lower_mark_eV": -5.8, "upper_mark_eV": -4.0}}, "states_at_the_fermi_level_per_eV_per_atom": 0.35, "mean_states_per_eV_per_atom_in_ranges_from_the_fermi_level": {"−1.5 to 0 eV": 0.3, "−0.3 to 0 eV": 0.32, "0 to 0.3 eV": 0.38, "0 to 1.5 eV": 0.58}, "shares_at_the_fermi_level_percent": {"Ca 3d": 22, "Sr 4d": 14, "Ag 4d": 5, "the rest": 59}, "states_at_the_fermi_level_per_eV_per_atom_of_its_element": {"Sr 4d": 0.45, "Ca 3d": 0.34, "Ag 4d": 0.025}}, "structure": {"cell": {"a": 8.216, "c": 3.755}, "sites": [["Sr", "1a", 0, 0, 0], ["Ca", "2c", "1/3", "2/3", 0], ["Ag", "6k", 0.3356, 0, 0.5]], "relaxed_in": "r²SCAN", "starting_structure": "a calculated one from the Alexandria database"}, "ground_state": {"method": "r²SCAN", "program": "our DFT code", "energy_above_hull_meV_per_atom": 35, "magnetic_order": "none"}, "notes_on_the_results": {"notes": ["Within 1.5 eV of the Fermi level the density of states, per eV and atom and averaged over about 0.1 eV, is highest (0.72) at +1.25 eV. Within 1.5 eV of the Fermi level it is lowest (0.24) at the lower end of that range.", "The rest of the states lies in shells that aren't named, such as most elements' outer s, or in no orbital, as between the atoms. At the Fermi level it is so large that the named shells are a poor description. Most metals' empty p shells aren't projected on, so their neighbours' counts and shares take in part of that weight."]}, "run_times": {"this_property": ["Our DFT code, r²SCAN single point with density of states, 2 runs (9 atoms, 250 k-points, 1,458-point k-mesh for the density of states): 15 to 17 s each on 16 vCPUs (AMD EPYC).", "Of these, the runs added for the analysis of the shells (methods run: r²SCAN) used 4.5 vCPU-minutes.", "Of these, the runs added for the analysis of the Fermi level (methods run: r²SCAN) used 4.0 vCPU-minutes.", "A calculation may also rest on runs that weren't added for it."]}}